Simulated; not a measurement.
{"formula": "Ca3Pd7B2", "space_group": "R-3m", "property": "orbital make-up of the electronic states", "method": {"name": "r²SCAN, with Löwdin's projections of the states", "program": "our DFT code", "known_error": "In our tests on 61 crystals, our DFT code and VASP agreed within 0.05 eV on a centre and 1 point on a share nine times in ten, but another choice of orbitals often changes a share by 10 to 60% of itself, and typically moves a centre by 0.1 eV, or by 0.3 for an early metal's d and 0.7 for a metal's p."}, "notes": ["Our DFT code projects the states on free atoms' orbitals, made orthogonal by Löwdin's method, and our own script averages over energy, so counts and shares are approximate.", "A shell's centre is the mean energy of the middle 80% of its filled states, over all its element's atoms, and its marks are the means around their 10% and 90% points. Its count includes its share of the bonds, so a formally empty shell has one too.", "Energies are from the Fermi level, and states are counted down to −12 eV, or −17 for B 2p. A shell may have gaps between its marks, so its centre is a mean and needn't be a level. Weight in a distant band can pull a mark far out, and the centre too.", "Densities of states are of both spins, and are converged to about 5%, except beside narrow peaks and in dips. Those at the Fermi level are averaged over about 0.1 eV, so beside a steep edge they take in its tail.", "The rest of the states lies in shells that aren't named, such as most elements' outer s, or in no orbital, as between the atoms. Most metals' empty p shells aren't projected on, so their neighbours' counts and shares take in part of that weight.", "The empty d shell of Ca is projected on for the shares, and not for the counts.", "The d shell of Ca is wide enough to take in part of the neighbours' states, so its weight at the Fermi level can be too high."], "values": {"filled_shells": {"Pd 4d": {"electrons_per_atom": 9.3, "centre_eV": -3.4, "lower_mark_eV": -5.4, "upper_mark_eV": -1.7}, "B 2p": {"electrons_per_atom": 2.4, "centre_eV": -4.61, "lower_mark_eV": -6.3, "upper_mark_eV": -0.8}}, "states_at_the_fermi_level_per_eV_per_atom": 0.19, "mean_states_per_eV_per_atom_in_ranges_from_the_fermi_level": {"−1.5 to 0 eV": 0.42, "−0.3 to 0 eV": 0.2, "0 to 0.3 eV": 0.25, "0 to 1.5 eV": 0.38}, "shares_at_the_fermi_level_percent": {"Pd 4d": 26, "B 2p": 22, "Ca 3d": 19, "the rest": 33}, "states_at_the_fermi_level_per_eV_per_atom_of_its_element": {"Ca 3d": 0.14, "Pd 4d": 0.085, "B 2p": 0.24}}, "structure": {"cell": {"a": 5.502, "c": 22.732}, "sites": [["Ca", "3a", 0, 0, 0], ["Ca", "6c", 0, 0, 0.1447], ["Pd", "3b", 0, 0, 0.5], ["Pd", "18h", 0.166, 0.834, 0.3977], ["B", "6c", 0, 0, 0.3321]], "relaxed_in": "r²SCAN", "starting_structure": "a calculated one, made by putting other elements into a structure from the Materials Project or the Crystallography Open Database and relaxing it with the learned potential PET-OMat"}, "ground_state": {"method": "r²SCAN", "program": "our DFT code", "energy_above_hull_meV_per_atom": 22, "magnetic_order": "none"}, "notes_on_the_results": {"notes": ["Within 1.5 eV of the Fermi level the density of states, per eV and atom and averaged over about 0.1 eV, is highest (0.80) at the lower end of that range. Within 1.5 eV of the Fermi level it is lowest (0.17) at −0.05 eV."]}, "run_times": {"this_property": ["Our DFT code, r²SCAN single point with density of states, 2 runs (12 atoms, 8×8×8 k-mesh, 14×14×14 k-mesh for the density of states): 29 to 39 s each on 16 vCPUs (AMD EPYC).", "Of these, the runs added for the analysis of the shells (methods run: r²SCAN) used 7.7 vCPU-minutes.", "Of these, the runs added for the analysis of the Fermi level (methods run: r²SCAN) used 10 vCPU-minutes.", "A calculation may also rest on runs that weren't added for it."]}}